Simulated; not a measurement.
{"formula": "Ta2Ni3Ga", "space_group": "P6_3/mmc", "property": "relaxed structure and formation energy", "method": {"name": "r²SCAN", "program": "dft", "known_error": "On magnetic metals in our tests, it missed measured formation enthalpies by 0.08 eV per atom and volumes by 2% on average. Its competing phases and elements may have used any of our builds. Put on one zero, their energies agreed within 0.13 meV per atom in nine of ten, but about one magnetic run in fifty ended in another state."}, "notes": ["A learned potential took the relaxation's first steps, and DFT finished it. No distortion of lower symmetry was looked for, except any that an order of spins or orbitals brings, so the crystal may be unstable against one.", "The values with spin–orbit coupling rest on a further run, with no atom moved and the spins started along c. All the others leave it out.", "The hull is built from a list of measured and predicted phases of these elements, in the same method. Most of those were relaxed by a learned potential and then loosely by DFT, which in a few left the potential's cell as it was.", "In our tests the cohesive energies of 22 transition metals missed by 0.4 eV per atom on average, and a compound carries its elements' errors in proportion.", "The states at the Fermi level are averaged over about 0.1 eV.", "The formation energy is relative to bcc Ta, ferromagnetic fcc Ni and α-Ga.", "Our list of phases has no other structure of this formula, so none was compared.", "The relaxed crystal is itself among the listed phases, one from the Materials Project.", "The magnetic orders were compared without spin–orbit coupling, which is strong on Ta, and can change which is lowest."], "caution": "Some of these results are doubtful; see the notes after them.", "values": {"formation_energy_eV_per_atom": -0.334, "energy_above_hull_meV_per_atom": 32, "cohesive_energy_eV_per_atom": 5.79, "band_gap_eV": 0.0, "states_at_fermi_level_per_eV_per_atom": 0.97, "unenhanced_sommerfeld_coefficient_mJ_per_K2_per_mol_of_atoms": 2.3, "density_g_per_cm3": 12.73, "volume_Å3_per_atom": 13.21, "magnetic_order": "ferromagnetic", "kind_of_order_is_decided_in_this_method": true, "net_moment_μB_per_formula_unit": 2.49, "formation_energy_with_spin_orbit_eV_per_atom": -0.335, "band_gap_with_spin_orbit_eV": 0.0, "states_at_fermi_level_with_spin_orbit_per_eV_per_atom": 0.95, "dimensions_of_bonding": 3, "is_polar": false, "nearest_neighbours_Å": {"Ni–Ni": 2.37, "Ni–Ga": 2.41, "Ta–Ni": 2.78}, "neighbours": {"Ta": "9 Ni (3 at 2.78 and 6 at 2.83 Å), 3 Ga at 2.85 Å and 4 Ta (1 at 2.89 and 3 at 2.98 Å)", "Ni": "4 Ni (2 at 2.37 and 2 at 2.50 Å), 2 Ga at 2.41 Å and 6 Ta (2 at 2.78 and 4 at 2.83 Å) [icosahedron]", "Ga": "6 Ni at 2.41 Å and 6 Ta at 2.85 Å [icosahedron]"}, "shortest_distances_of_other_pairs_Å": {"Ga–Ga": 3.87}, "lowest_mixture_of_other_formulas": [{"formula": "Ni2TaGa", "space_group": "P6_3/mmc", "share_of_atoms": 0.667, "formation_energy_eV_per_atom": -0.405, "structure_is_from": "Alexandria"}, {"formula": "Ta2Ni", "space_group": "I4/mcm", "share_of_atoms": 0.2, "formation_energy_eV_per_atom": -0.253, "structure_is_from": "the Materials Project"}, {"formula": "TaNi3", "space_group": "I4/mmm", "share_of_atoms": 0.133, "formation_energy_eV_per_atom": -0.341, "structure_is_from": "the Materials Project"}], "energy_above_that_mixture_meV_per_atom": 32}, "structure": {"cell": {"a": 4.866, "c": 7.732}, "sites": [["Ta", "4f", "1/3", "2/3", 0.0634], ["Ni", "6h", 0.829, 0.658, 0.25], ["Ga", "2a", 0, 0, 0]], "relaxed_in": "r²SCAN", "before_relaxation": {"source": "a calculated one from the Materials Project", "space_group": "P6_3/mmc", "cell": {"a": 4.909, "c": 7.773}, "sites": [["Ta", "4f", "1/3", "2/3", 0.0597], ["Ni", "6h", 0.8281, 0.6562, 0.25], ["Ga", "2a", 0, 0, 0]]}}, "notes_on_the_results": {"notes": ["The Ni₂TaGa in the mixture lies 37 meV per atom below a measured form, which is in space group Fm-3m (COD 1522471).", "DFT often gives a metal weak moments that the real one lacks, so this one's may not be real."]}, "run_times": {"relaxation_and_ground_state": ["The learned potential PET-OMat, first guess at the structure, which DFT may not use (12 atoms): 11 s on 4 vCPUs (AMD EPYC).", "r²SCAN single point, 8 runs (12 atoms): from 9 s (245 k-points, light settings) to 33 s (245 k-points, spin-polarised, light settings) on 4 vCPUs, summing to 2.5 min.", "r²SCAN single point, 7 runs (spin-polarised): from 12 s (12 atoms, 700 k-points) to 52 s (24 atoms, 350 k-points) on 16 vCPUs (AMD EPYC), summing to 2.7 min.", "r²SCAN relaxation, 3 runs (6 steps): from 9 s (12 atoms, 320 k-points) to 50 s (24 atoms, 128 k-points, spin-polarised) on 16 vCPUs (AMD EPYC), summing to 75 s.", "r²SCAN single point (12 atoms, 245 k-points, spin-polarised, light settings): 73 s on 4 vCPUs (AMD EPYC).", "r²SCAN single point with band energies (12 atoms, 700 k-points, bands at 138 k-points, spin-polarised): 24 s on 16 vCPUs (AMD EPYC).", "r²SCAN single point with density of states (12 atoms, 144 k-points, 1,152-point k-mesh for the density of states, spin-polarised): 13 s on 16 vCPUs (AMD EPYC).", "r²SCAN+SOC single point with density of states (12 atoms, 144 k-points, 1,152-point k-mesh for the density of states): 38 s on 16 vCPUs (AMD EPYC).", "Together these used 99 vCPU-minutes."]}}